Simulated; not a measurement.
{"formula": "Mg2CdZnO4", "space_group": "I-42m", "property": "point defect", "of": {"defect": "F on O's site"}, "method": {"name": "r²SCAN supercell at one k-point, searched from several starting structures in PBEsol, corrected for its size, and set against HSE06's band edges", "program": "VASP 6.6.1, with our DFT code for the band edges and the permittivity, and pydefect 0.10.1 for the correction"}, "notes": ["Charges from +1 to −1 were calculated, in a supercell of 80 atoms whose images lie 10.4 Å apart. There, at one mean-value k-point, away from Γ, VASP relaxed eleven defect structures with PBEsol, and then, with r²SCAN, the best at each charge that the defect held. A relaxation stops, often at its first step in the second functional, once it is predicted to gain under 4 meV more in the first or 8 meV in the second, and that gain is counted. One that runs out of steps may have up to 50 meV left. The size correction (after Kumagai and Oba) uses a static permittivity of 7.2 to 7.5 by axis.", "The remaining notes are on the crystal's structure and ground state.", "The gap of an oxide of Zn, Cd, In or tetravalent Sn in r²SCAN is often half the real one."], "caution": "Some of these results are doubtful; see the notes after them.", "values": {"host_band_gap_eV": 2.99, "stable_charges": [1, 0], "transition_levels": [{"charges": "+1/0", "above_valence_band_eV": 2.92, "below_conduction_band_eV": 0.07, "kind": "shallow donor"}], "formation_energy_with_fermi_level_at_valence_band_top_eV": {"+1": -1.77, "0": 1.15}, "formation_energy_with_fermi_level_in_mid_gap_eV": -0.28, "growth_for_these_energies": {"favours_the_defect": "most", "chemical_potentials_from_elements_at_0_K_eV": {"F": -4.04, "O": -2.51}, "in_equilibrium_with": ["the phases into which the crystal would decompose, in its place", "elemental Cd", "solid CdO from the Materials Project", "solid MgO from the Materials Project", "solid MgF₂ from the Materials Project"]}}, "structure": {"cell": {"a": 4.707, "c": 9.241}, "sites": [["Mg", "4d", 0, 0.5, 0.25], ["Cd", "2a", 0, 0, 0], ["Zn", "2b", 0, 0, 0.5], ["O", "8i", 0.2304, 0.2304, 0.3649]], "relaxed_in": "r²SCAN", "starting_structure": "a calculated one from the Alexandria database"}, "ground_state": {"method": "r²SCAN", "program": "our DFT code", "energy_above_hull_meV_per_atom": 99, "magnetic_order": "none"}, "notes_on_the_results": {"notes": ["Aligned by the mean electrostatic potential, HSE06's valence-band top lies 0.83 eV below r²SCAN's, and its conduction-band bottom 0.26 eV above r²SCAN's, whose gap is 1.90 eV with the supercell's settings. Unless it is said below, a deep level stays put while those edges move, so its depth changes by that edge's shift.", "The level (+1/0) is shallow: no deeper state of its electron was found by a search that began in PBEsol, and a hydrogen-like model with a calculated band mass of 0.28 free-electron masses binds it by roughly 0.071 eV.", "At a charge of +1, it has 2 Mg at 2.03 Å, 1 Zn at 2.30 Å and 1 Cd at 2.44 Å, where O had 2 Mg at 1.98 Å, 1 Zn at 1.98 Å and 1 Cd at 2.19 Å.", "These energies put the crystal 99 meV per atom above its competing phases of other formulas, so it is taken as level with them, which narrows the chemical potentials' range or fixes them.", "At a charge of −1 the extra electrons spread widely from each of the search's usual starting structures that settled in PBEsol, whose conduction band lies too low. So four distorted starting structures were relaxed again at a k-point where that band lies 1.02 eV higher. The lowest structure that kept those electrons localised was relaxed in r²SCAN at the usual k-point, and kept them there too.", "With the Fermi level at the valence-band top, the formation energy is 5.14 eV at a charge of −1. By these runs that charge is never stable, and in a larger cell the defect may not keep it.", "F₂ and O₂ are taken as no richer than at 1000 K and 1 bar, and all else is at 0 K. With the Fermi level less than 1.77 eV above the valence-band top its energy is below zero, so it would form until it had pushed the Fermi level back. No growth is in equilibrium with so unstable a crystal. Its own atoms' chemical potentials are on average 0.10 eV higher than those that are used, and one element's may be many times that, which would shift the formation energies, but not the levels.", "Only the nearest neighbours are listed, so longer bonds may be left out. HSE06 often makes so wide a gap too narrow, by a few tenths of an eV or, in the widest, by over 2 eV, so levels may lie further from one edge or both than is given, and one just inside the true gap may be missed. The edges' error also passes into the formation energies of charged states, and of those with a shallow or localised carrier."], "on_the_method": {"known_error": "Twenty donors' levels were 0.15 eV from measured ones on average, but the seven deeper than 0.1 eV were 0.4 off and the worst 1.4; formation energies were 0.5 eV off for Schottky and Frenkel pairs, nearly all in halides, and a like calculation of neutral oxygen vacancies was 0.8 eV off."}}, "run_times": {"this_property": ["Our DFT code, r²SCAN single point (8 atoms, 5×5×5 k-mesh): 4 s on 4 vCPUs (AMD EPYC 9R45).", "Our DFT code, HSE06 single point with band energies (8 atoms, 5×5×5 k-mesh, bands at 1 k-point): 26 s on 16 vCPUs (Intel Xeon).", "Our DFT code, r²SCAN single point with band energies (8 atoms, 6×6×6 k-mesh, bands at 4 k-points): 7 s on 4 vCPUs (Intel Xeon).", "Our DFT code, r²SCAN DFPT Γ-point phonons, permittivity and Born charges with their ground state (8 atoms, 128 k-points, further k-points of its own for the field's response): 39 s on 4 vCPUs (AMD EPYC).", "pydefect, finite-size charge corrections, 11 runs: 2 to 3 s each on 4 vCPUs (AMD EPYC), summing to 24 s.", "Its runs, timed or not, include those on the perfect crystal, and any on an element, but not those behind its hull of competing phases."]}}